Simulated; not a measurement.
{"series": "AlFI* → AlF* + I*, on the clean faces of conductors", "what_changes": "the face", "about": "These values are gathered from the members' own records, and the series may have further members that aren't given here. A pair of members is compared in the methods that have both. The methods disagree on it if two put it in opposite orders, each by more than any stated margin, and it's otherwise too close to tell if one is within that margin. Signs are counted likewise. A percentage is null where the mean size is within the margin. Agreement between methods doesn't show that they're right.", "quantities": [{"quantity": "the reaction's energy, in eV", "methods_and_checks": ["Plane-wave PAW DFT. rev-vdW-DF2 made the structures and vibrations, from starts that learned potentials proposed, and r²SCAN+rVV10, optB88-vdW and RPBE are single points on those structures. optB88-vdW is close kin to rev-vdW-DF2, so their agreement shows little, and RPBE has no dispersion, so it binds large fragments too weakly. A star marks what is adsorbed. Each fragment is alone in its cell on a clean face, where a film that grows is crowded and rough. Energies are electronic, with no zero-point energy unless they say so. Against 9 binding energies of H, O and small molecules on Ru, Rh and Ir, derived from measurements, the mean absolute error was 0.33 eV (29% of the mean size) in rev-vdW-DF2, 0.49 (43%) in r²SCAN+rVV10, 0.33 (29%) in optB88-vdW and 0.29 (25%) in RPBE. In rev-vdW-DF2, all of them were too strong. RPBE's error is mostly that of NH₃ and two alkanes, which it binds too weakly or not at all. In rev-vdW-DF2, 7 differences between them of over 0.2 eV (0.61 on average) were 25% off, and 100% had the right sign. So rev-vdW-DF2 missed our pass mark (0.2 eV and 25%, with differences under 50% off and 85% right in sign). Trends between faces are barely tested. No measured case had a halogen, a precursor or a large ligand, or was on Mo or a compound. In all 26 whole reactions that were checked against tabulated enthalpies (of metal halides, carbonyls and RuO₄), all four methods put the way from the gaseous precursor to the film too far uphill, by a mean 1.6 to 1.9 eV a molecule (47% to 57% of the mean size). Their spread doesn't show this error, and how it's shared among the steps is unknown."], "members": [{"member": "Al₃Ta(110)", "rev-vdW-DF2": 0.46, "r²SCAN+rVV10": 0.62, "optB88-vdW": 0.47, "RPBE": 0.28}, {"member": "Al₃Ti(110)", "rev-vdW-DF2": 0.29, "r²SCAN+rVV10": 0.34, "optB88-vdW": 0.31, "RPBE": 0.23}, {"member": "CoAl(110)", "note": "AlFI* is 0.50 eV higher in rev-vdW-DF2 in the lowest pose found with no bond past the usual limit.", "rev-vdW-DF2": -0.15, "r²SCAN+rVV10": -0.16, "optB88-vdW": -0.16, "RPBE": -0.18}, {"member": "D0₂₃-ZrAl₃(110)", "rev-vdW-DF2": 0.09, "r²SCAN+rVV10": 0.04, "optB88-vdW": 0.13, "RPBE": 0.01}, {"member": "IrAl(110)", "rev-vdW-DF2": -0.49, "r²SCAN+rVV10": -0.58, "optB88-vdW": -0.42, "RPBE": -0.45}, {"member": "NiAl(100)", "rev-vdW-DF2": -0.63, "r²SCAN+rVV10": -0.72, "optB88-vdW": -0.62, "RPBE": -0.71}, {"member": "NiAl(110)", "rev-vdW-DF2": -0.05, "r²SCAN+rVV10": -0.13, "optB88-vdW": 0.06, "RPBE": 0.07}, {"member": "Ni₂Al₃(10-11)", "rev-vdW-DF2": -0.54, "r²SCAN+rVV10": -0.65, "optB88-vdW": -0.49, "RPBE": -0.65}, {"member": "RhAl(110)", "note": "AlFI* has a pose 0.37 eV lower in rev-vdW-DF2 that counts as broken, though its Al–I distance is only 3.50 Å, so its energy depends on where a bond is taken to end.", "rev-vdW-DF2": -0.63, "r²SCAN+rVV10": -0.69, "optB88-vdW": -0.56, "RPBE": -0.55}, {"member": "γ-TiAl(110)", "r²SCAN+rVV10": 0.33, "optB88-vdW": 0.29, "RPBE": 0.25}]}, {"quantity": "the barrier, as the rise from the reactants to the highest of them, the top and the products, in eV", "methods_and_checks": ["Plane-wave PAW DFT. rev-vdW-DF2 made the structures and vibrations, from starts that learned potentials proposed, and r²SCAN+rVV10, optB88-vdW and RPBE are single points on those structures. optB88-vdW is close kin to rev-vdW-DF2, so their agreement shows little, and RPBE has no dispersion, so it binds large fragments too weakly. A star marks what is adsorbed. Each fragment is alone in its cell on a clean face, where a film that grows is crowded and rough. Energies are electronic, with no zero-point energy unless they say so. Against 15 barriers of small molecules on Ru, Rh, Ir and NiAl, derived from measurements (three are those of functionals that match molecular beams, one of them RPBE), the mean absolute error was 0.41 eV (46% of the mean size) in rev-vdW-DF2, 0.50 (55%) in r²SCAN+rVV10, 0.35 (39%) in optB88-vdW and 0.16 (18%) in RPBE. On average rev-vdW-DF2 put the 7 from the gas 0.56 eV (77%) too low, the 5 splittings on the surface 0.29 eV (31%) too low and the 3 recombinations 0.28 eV (22%) too high. In rev-vdW-DF2, 29 differences between them of over 0.2 eV (0.87 on average) were 58% off, and 86% had the right sign. So rev-vdW-DF2 missed our pass mark (0.2 eV and 25%, with differences under 50% off and 85% right in sign). RPBE met it. Trends between faces are barely tested. No measured case had a halogen, a precursor or a large ligand, or was on Mo or a silicide. In all 26 whole reactions that were checked against tabulated enthalpies (of metal halides, carbonyls and RuO₄), all four methods put the way from the gaseous precursor to the film too far uphill, by a mean 1.6 to 1.9 eV a molecule (47% to 57% of the mean size). Their spread doesn't show this error, and how it's shared among the steps is unknown."], "members": [{"member": "Al₃Ta(110)", "note": "On a rigid slab the saddle has no imaginary mode, so its lowest one is left out of the rates.", "rev-vdW-DF2": 0.6, "r²SCAN+rVV10": 0.68, "optB88-vdW": 0.62, "RPBE": 0.53}, {"member": "Al₃Ti(110)", "rev-vdW-DF2": 0.29, "r²SCAN+rVV10": 0.34, "optB88-vdW": 0.31, "RPBE": 0.23}, {"member": "CoAl(110)", "note": "The Al–I distance is already 3.36 Å in the minimum before this saddle, as such a bond is stretched in the reactant too. AlFI* is 0.50 eV higher in rev-vdW-DF2 in the lowest pose found with no bond past the usual limit.", "rev-vdW-DF2": 0.21, "r²SCAN+rVV10": 0.24, "optB88-vdW": 0.2, "RPBE": 0.19}, {"member": "D0₂₃-ZrAl₃(110)", "rev-vdW-DF2": 0.14, "r²SCAN+rVV10": 0.17, "optB88-vdW": 0.18, "RPBE": 0.14}, {"member": "IrAl(110)", "rev-vdW-DF2": 0.15, "r²SCAN+rVV10": 0.09, "optB88-vdW": 0.17, "RPBE": 0.16}, {"member": "NiAl(100)", "note": "The saddle's mode hardly changes the reacting Al–I distance, so it's mainly another motion, such as a turn, a slide or an approach to the slab.", "rev-vdW-DF2": 0.02, "r²SCAN+rVV10": 0.03, "optB88-vdW": 0.03, "RPBE": 0.03}, {"member": "NiAl(110)", "rev-vdW-DF2": 0.15, "r²SCAN+rVV10": 0.17, "optB88-vdW": 0.21, "RPBE": 0.22}, {"member": "Ni₂Al₃(10-11)", "r²SCAN+rVV10": 0.22, "optB88-vdW": 0.29, "RPBE": 0.51}, {"member": "RhAl(110)", "note": "AlFI* has a pose 0.37 eV lower in rev-vdW-DF2 that counts as broken, though its Al–I distance is only 3.50 Å, so its energy depends on where a bond is taken to end.", "rev-vdW-DF2": 0.01, "r²SCAN+rVV10": 0.0, "optB88-vdW": 0.03, "RPBE": 0.02}, {"member": "γ-TiAl(110)", "rev-vdW-DF2": 0.28, "r²SCAN+rVV10": 0.33, "optB88-vdW": 0.3, "RPBE": 0.28}]}]}